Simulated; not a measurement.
{"formula": "CaRu2SiC", "space_group": "Cmcm", "property": "plasma frequency and Fermi velocity", "method": {"name": "r²SCAN", "program": "The DFT code and BoltzTraP2 26.3.1", "known_error": "In our tests on 28 metals, its plasma frequencies missed the measured ones by 13% in the median and were mostly too high, most of all in the magnets Fe and FeSn, at 1.7 and 2.6 times the measured."}, "notes": ["BoltzTraP2 interpolated the bands from 605 irreducible k-points. The sums over the Fermi surface are at 300 K, without spin–orbit coupling. The plasma frequency is Drude's, unscreened. All electrons are taken to have one mean free path λ, which isn't calculated. Correlations that make electrons heavier are left out."], "values": {"plasma_frequency_eV": 3.66, "rms_fermi_velocity_1e5_m_per_s": 3.42, "resistivity_times_mean_free_path_1e-16_ohm_m2": 13.3, "lowest_plasma_frequency_eV": 2.88, "highest_plasma_frequency_eV": 4.05, "resistivity_times_mean_free_path_along_best_axis_1e-16_ohm_m2": 11.1, "resistivity_times_mean_free_path_along_worst_axis_1e-16_ohm_m2": 20.7}, "structure": {"cell": {"a": 3.856, "b": 10.969, "c": 7.14}, "sites": [["Ca", "4c", 0, 0.4545, 0.25], ["Ru", "8f", 0, 0.1642, 0.0553], ["Si", "4c", 0, 0.7291, 0.25], ["C", "4a", 0, 0, 0]], "relaxed_in": "r²SCAN", "starting_structure": "a calculated one, made by putting other elements into a structure from the Materials Project or the Crystallography Open Database and relaxing it with the learned potential PET-OMat"}, "ground_state": {"method": "r²SCAN", "program": "dft", "energy_above_hull_meV_per_atom": 4, "magnetic_order": "none"}, "notes_on_the_results": {"notes": ["The plasma frequency is 4.05 eV along a, 3.92 along c and 2.88 along b, with a root mean square of 3.66. On their own k-mesh, these sums have 0.66 states per eV and atom at the Fermi level.", "The resistivity times λ is 11.1 × 10⁻¹⁶ Ω m² along a, 11.4 along c and 20.7 along b, with a harmonic mean of 13.3."]}, "run_times": {"this_property": ["r²SCAN single point with band energies, 5 runs (10 atoms, 300 k-points): from 7 s (bands at 102 k-points) to 22 s (bands at 605 k-points) on 16 vCPUs (AMD EPYC), summing to 80 s.", "BoltzTraP2, band interpolation and Boltzmann transport, 3 runs (10 atoms, 7 bands): from 3 s (102 irreducible k-points) to 4 s (605 irreducible k-points) on 4 vCPUs (Intel Xeon), summing to 10 s.", "Together these used 22 vCPU-minutes."]}}